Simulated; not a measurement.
{"formula": "CaMgNiH4", "space_group": "P2_13", "property": "second-order optical susceptibility", "method": {"name": "r²SCAN perturbation theory to third order, for the electrons at low frequency with the ions held", "program": "The DFT code, with our own scripts for the figures over directions", "known_error": "In our tests on 17 crystals with gaps over 1.5 eV in r²SCAN, a main entry was typically 15% from the one measured with infrared light and at worst 3 times it, in NaNO₂, and small entries were far rougher."}, "notes": ["The response has local fields but no excitons, and keeps r²SCAN's own gap, which is about 2.2 eV on its k-mesh, though a mesh can miss the band edges.", "d is half of χ⁽²⁾, in Voigt's notation with x, y and z along a, b and c. Symmetry, and Kleinman's at low frequency, gives the entries that aren't listed, and all change sign in the inverted crystal.", "A powder's d is Kurtz and Perry's root mean square over orientations, which ignores phase matching. The largest d is a size, without its sign.", "A direction in square brackets is a lattice vector's.", "The remaining notes are on the crystal's structure and ground state.", "The gap in r²SCAN is typically 20 to 30% too narrow, by our tests."], "values": {"powder_d_pm_per_V": 17.2, "largest_d_with_pump_and_harmonic_polarised_alike_pm_per_V": 23.6, "light_polarised_for_that_d": "along [111]", "d_pm_per_V": {"d14": 20.4}, "refractive_index": 2.546, "miller_ratio_pm_per_V": 0.105}, "structure": {"cell": {"a": 6.697}, "sites": [["Ca", "4a", 0.3212, 0.3212, 0.3212], ["Mg", "4a", 0.6643, 0.6643, 0.6643], ["Ni", "4a", 0.0461, 0.0461, 0.0461], ["H", "4a", 0.9103, 0.9103, 0.9103], ["H", "12b", 0.0483, 0.561, 0.2407]], "relaxed_in": "r²SCAN", "starting_structure": "a calculated one from the Materials Project"}, "ground_state": {"method": "r²SCAN", "program": "dft", "energy_above_hull_meV_per_atom": 0, "magnetic_order": "none"}, "notes_on_the_results": {"notes": ["Miller's ratio is the powder's d over the cube of the mean linear susceptibility. The run bounds its own numerical error at 0.01 pm/V in an entry of d."]}, "run_times": {"this_property": ["r²SCAN DFPT Raman tensors and χ⁽²⁾ with their ground state (28 atoms, 4×4×4 k-mesh, further k-points of its own for the field's response): 54 s on 16 vCPUs (Intel Xeon)."]}}